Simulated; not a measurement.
{"formula": "Li3Gd(BO3)2", "space_group": "P2_1/c", "property": "refractive index and optical absorption", "method": {"name": "r²SCAN by independent particles, moved to HSE06's gap, without excitons, local fields, phonons or spin–orbit coupling", "program": "dft", "known_error": "We have no test on magnets, and in our tests on 54 other crystals with direct gaps over 1.2 eV, it missed the refractive index measured below the gap by 3% on average."}, "notes": ["In a magnet one shift for all transitions is crude, and those within an ion's own shell, which colour many such crystals, are missing. r²SCAN misplaces the f levels of Gd, so the transitions from or to them are unreliable.", "The onsets share the error of HSE06's gap. In our tests on 19 crystals other than halides to which it gave over 6 eV, HSE06 missed the measured gap, mostly an edge of absorption, by 0.65 eV on average, and was usually too narrow.", "Coordinates of k are in the reciprocal axes of the conventional cell.", "The remaining notes are on the crystal's structure and ground state.", "The gap in r²SCAN is typically 20 to 30% too narrow, by our tests.", "r²SCAN can choose the wrong magnetic order, or give one to a crystal that really has none."], "caution": "The crystal's structure or ground state is in some doubt; see the notes after the results.", "structure": {"cell": {"a": 8.732, "b": 6.393, "c": 10.071, "beta": 117.01}, "sites": [["Li", "4e", 0.1054, 0.2437, 0.478], ["Li", "4e", 0.2041, 0.5613, 0.1662], ["Li", "4e", 0.3366, 0.7209, 0.5419], ["Gd", "4e", 0.3175, 0.0265, 0.2995], ["B", "4e", 0.0409, 0.6632, 0.8235], ["B", "4e", 0.4482, 0.1702, 0.1066], ["O", "4e", 0.0888, 0.7108, 0.7132], ["O", "4e", 0.1176, 0.2097, 0.6871], ["O", "4e", 0.1643, 0.5598, 0.9484], ["O", "4e", 0.2968, 0.0636, 0.0595], ["O", "4e", 0.4401, 0.6788, 0.2424], ["O", "4e", 0.4905, 0.2163, 0.5125]], "relaxed_in": "r²SCAN", "starting_structure": "a measured one from the Crystallography Open Database"}, "values": {"refractive_index_at_long_wavelengths": 1.64, "electronic_permittivity": 2.69, "refractive_index_at_589_nm": 1.65, "refractive_index_at_589_nm_by_polarisation": {"along b": 1.63, "at 51° from c": 1.66, "at 24° from a": 1.67}, "birefringence_at_long_wavelengths": 0.043, "birefringence_at_589_nm": 0.045, "abbe_number": 74, "onset_of_direct_absorption_at_1_per_μm_eV": 7.11, "onset_above_band_gap_eV": 0.29, "onset_of_direct_absorption_at_10_per_μm_eV": 8.65, "direct_absorption_at_589_nm_per_μm": 0, "efficiency_of_an_ideal_solar_cell_0.5_μm_thick_by_direct_absorption_percent": 0.0}, "ground_state": {"method": "r²SCAN", "program": "dft", "energy_above_hull_meV_per_atom": 0, "magnetic_order": "antiferromagnetic", "kind_of_order_is_decided_in_this_method": false}, "notes_on_the_results": {"notes": ["Every transition is moved up by 2.06 eV, which makes the least direct gap 6.92 eV, as in HSE06. The band gap in HSE06 is 6.82 eV, and without phonons nothing is absorbed between the two.", "The transition across r²SCAN's least direct gap, at the zone-boundary point k = (0.5, 0, 0), is forbidden or nearly so: its Kane energy 2|p|²/m is under 0.01 eV. The first transition at that point whose mean Kane energy is 1 eV or more lies 2.33 eV higher.", "The polarisations' onsets lie close together: their spread, from where one reaches 1 per μm to where all do, is 0.05 eV.", "Up to 14 eV, the mean ε₂, smoothed, has a peak of 3.9 at 11.8 eV.", "The remaining notes are on the crystal's structure and ground state.", "The magnetic order is undecided, since the lowest states are too close to rank with confidence."]}, "run_times": {"this_property": ["HSE06 single point with band energies (48 atoms, 18 k-points, bands at 6 k-points, spin-polarised): 3.2 min on 16 vCPUs (AMD EPYC).", "r²SCAN single point with independent-particle optics, 2 runs (48 atoms, 84 k-points, spin-polarised): 3.7 min (1 k-point for the optics, 128 empty bands) and 55 min (167 empty bands) on 16 vCPUs (AMD EPYC).", "Together these used 17 vCPU-hours."]}}